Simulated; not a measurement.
{"formula": "Pt2InTe3", "space_group": "P-3m1", "property": "plasma frequency and Fermi velocity", "method": {"name": "r²SCAN+rVV10", "program": "The DFT code and BoltzTraP2 26.3.1", "known_error": "In our tests on 28 metals, its plasma frequencies missed the measured ones by 13% in the median and were mostly too high, most of all in the magnets Fe and FeSn, at 1.7 and 2.6 times the measured."}, "notes": ["BoltzTraP2 interpolated the bands from 619 irreducible k-points. The sums over the Fermi surface are at 300 K, without spin–orbit coupling. The plasma frequency is Drude's, unscreened. All electrons are taken to have one mean free path λ, which isn't calculated. Correlations that make electrons heavier are left out."], "values": {"plasma_frequency_eV": 3.02, "rms_fermi_velocity_1e5_m_per_s": 5.68, "resistivity_times_mean_free_path_1e-16_ohm_m2": 33.4, "lowest_plasma_frequency_eV": 2.48, "highest_plasma_frequency_eV": 3.26, "resistivity_times_mean_free_path_along_best_axis_1e-16_ohm_m2": 28.7, "resistivity_times_mean_free_path_along_worst_axis_1e-16_ohm_m2": 49.5}, "structure": {"cell": {"a": 7.975, "c": 5.403}, "sites": [["Pt", "1a", 0, 0, 0], ["Pt", "3e", 0.5, 0, 0], ["In", "2d", "1/3", "2/3", 0.2977], ["Te", "6i", 0.1706, 0.8294, 0.7497]], "relaxed_in": "r²SCAN+rVV10", "starting_structure": "a calculated one, made by putting other elements into a structure from the Materials Project or the Crystallography Open Database and relaxing it with the learned potential PET-OMat"}, "ground_state": {"method": "r²SCAN+rVV10", "program": "dft", "energy_above_hull_meV_per_atom": 1, "magnetic_order": "none"}, "notes_on_the_results": {"notes": ["The plasma frequency is 3.26 eV in the ab plane and 2.48 along c, with a root mean square of 3.02. On their own k-mesh, these sums have 0.27 states per eV and atom at the Fermi level.", "The resistivity times λ is 28.7 × 10⁻¹⁶ Ω m² in the ab plane and 49.5 along c, with a harmonic mean of 33.4."]}, "run_times": {"this_property": ["r²SCAN+rVV10 single point with band energies, 7 runs (12 atoms, 180 k-points): from 10 s (bands at 37 k-points) to 36 s (bands at 320 k-points) on 16 vCPUs (AMD EPYC), summing to 3.2 min.", "BoltzTraP2, band interpolation and Boltzmann transport, 4 runs (12 atoms, 4 bands): from 4 s (37 irreducible k-points) to 5 s (619 irreducible k-points) on 4 vCPUs (Intel Xeon), summing to 17 s.", "Together these used 53 vCPU-minutes."]}}